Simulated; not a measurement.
{"formula": "C12H9BrN2", "space_group": "P-1", "property": "orbital make-up of the electronic states", "method": {"name": "r²SCAN+rVV10, with Löwdin's projections of the states", "program": "our DFT code", "known_error": "In our tests on 61 crystals, our DFT code and VASP agreed within 0.05 eV on a centre and 1 point on a share nine times in ten, but another choice of orbitals often changes a share by 10 to 60% of itself, and typically moves a centre by 0.1 eV, or by 0.3 for an early metal's d and 0.7 for a metal's p."}, "notes": ["Our DFT code projects the states on free atoms' orbitals, made orthogonal by Löwdin's method, and our own script averages over energy, so counts and shares are approximate.", "A shell's centre is the mean energy of the middle 80% of its filled states, over all its element's atoms, and its marks are the means around their 10% and 90% points. Its count includes its share of the bonds, so a formally empty shell has one too.", "What a shell has below the lowest energy that is counted, as in the 2s bands of N, O and F, is left out, so its count can be short.", "Energies are from the valence-band top, and states are counted down to −12 eV. A shell may have gaps between its marks, so its centre is a mean and needn't be a level. Weight in a distant band can pull a mark far out, and the centre too.", "The shares of the highest filled and the lowest empty state are means over any states that are degenerate with them. Those within 0.3 eV can differ, since a flatter band nearby can outweigh that state.", "The rest of the states lies in shells that aren't named, such as most elements' outer s, or in no orbital, as between the atoms.", "These states are calculated without spin–orbit coupling, which would split Br 4p.", "The remaining notes are on the crystal's structure and ground state.", "In a crystal of molecules, the gap in r²SCAN+rVV10 was typically 35 to 45% narrower than by G₀W₀ in our tests."], "structure": {"cell": {"a": 4.953, "b": 9.426, "c": 11.452, "alpha": 76.83, "beta": 78.45, "gamma": 78.11}, "sites": [["C", "2i", 0.0491, 0.2579, 0.3491], ["C", "2i", 0.0665, 0.7861, 0.064], ["C", "2i", 0.0886, 0.2885, 0.128], ["C", "2i", 0.1002, 0.8114, 0.851], ["C", "2i", 0.1253, 0.3093, 0.9232], ["C", "2i", 0.1174, 0.2899, 0.4527], ["C", "2i", 0.1318, 0.8444, 0.6383], ["C", "2i", 0.1599, 0.3283, 0.2308], ["C", "2i", 0.1822, 0.8477, 0.949], ["C", "2i", 0.2849, 0.3943, 0.4384], ["C", "2i", 0.3304, 0.4343, 0.2188], ["C", "2i", 0.3865, 0.468, 0.3218], ["H", "2i", 0.0336, 0.2337, 0.5423], ["H", "2i", 0.121, 0.8102, 0.1438], ["H", "2i", 0.2212, 0.3559, 0.8327], ["H", "2i", 0.2232, 0.8991, 0.5493], ["H", "2i", 0.3302, 0.9232, 0.9321], ["H", "2i", 0.3337, 0.9521, 0.7207], ["H", "2i", 0.3374, 0.4191, 0.518], ["H", "2i", 0.4143, 0.4889, 0.1287], ["H", "2i", 0.508, 0.5544, 0.3131], ["N", "2i", 0.2006, 0.3473, 0.0146], ["N", "2i", 0.2035, 0.8725, 0.7336], ["Br", "2i", 0.4264, 0.8787, 0.3049]], "relaxed_in": "r²SCAN+rVV10", "starting_structure": "a measured one from the Crystallography Open Database"}, "values": {"filled_shells": {"C 2p": {"electrons_per_atom": 2.7, "centre_eV": -5.16, "lower_mark_eV": -9.8, "upper_mark_eV": -1.4}, "H 1s": {"electrons_per_atom": 0.7, "centre_eV": -6.04, "lower_mark_eV": -9.8, "upper_mark_eV": -3.3}, "N 2p": {"electrons_per_atom": 3.3, "centre_eV": -4.97, "lower_mark_eV": -9.8, "upper_mark_eV": -1.0}, "Br 4p": {"electrons_per_atom": 5.7, "centre_eV": -0.28, "lower_mark_eV": -0.8, "upper_mark_eV": -0.1}}, "shares_within_0.3_eV_of_the_valence_band_top_percent": {"Br 4p": 86, "C 2p": 10, "N 2p": 2, "the rest": 2}, "shares_within_0.3_eV_of_the_conduction_band_bottom_percent": {"C 2p": 78, "N 2p": 18, "Br 4p": 1, "the rest": 3}, "shares_of_the_highest_filled_state_percent": {"Br 4p": 60, "C 2p": 39, "the rest": 1}, "shares_of_the_lowest_empty_state_percent": {"C 2p": 81, "N 2p": 16, "the rest": 2}}, "ground_state": {"method": "r²SCAN+rVV10", "program": "our DFT code", "energy_above_hull_meV_per_atom": 202, "magnetic_order": "none"}, "notes_on_the_results": {"notes": ["The remaining notes are on the crystal's structure and ground state.", "Its volume ends 6% smaller than in the measured structure from which it began. The calculation leaves out thermal and zero-point expansion."]}, "run_times": {"this_property": ["Our DFT code, r²SCAN+rVV10 single point with density of states (48 atoms, 54 k-points, 360-point k-mesh for the density of states): 2.1 min on 16 vCPUs (Intel Xeon)."]}}